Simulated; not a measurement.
{"formula": "Sr3SnN", "space_group": "P6_3/mmc", "property": "magnetic ground state among collinear orders", "method": {"name": "r²SCAN+rVV10", "program": "dft", "known_error": "On metals with no moment on V to Ni or in an f shell in our tests, it told rightly whether a magnet has a net moment or is an antiferromagnet in 4 of 7, gave moments to 7 of 18 that have no magnetic order, and made weak magnets' moments several times too large. Its competing phases and elements may have used any of our builds. Put on one zero, their energies agreed within 0.13 meV per atom in nine of ten, but about one magnetic run in fifty ended in another state."}, "notes": ["The moments are spins alone, and a site's is that within a sphere whose radius is about 0.4 of its atom's shortest bond.", "The values with spin–orbit coupling rest on a further run, with no atom moved and the spins started along c. All the others leave it out."], "caution": "Some of these results are doubtful; see the notes after them.", "values": {"magnetic_order": "ferromagnetic", "kind_of_order_is_decided_in_this_method": true, "net_moment_μB_per_formula_unit": 0.61, "magnetisation_T": 0.049, "site_moments_μB": {"Sn": 0.29}, "spin_polarisation_at_fermi_level_percent": -27, "with_spin_orbit": {"sizes_of_spin_moments_μB": {"Sn": 0.0}, "net_spin_moment_μB_per_formula_unit": 0.0}, "without_it_on_the_same_k_points": {"sizes_of_spin_moments_μB": {"Sn": 0.24}, "net_spin_moment_μB_per_formula_unit": 0.51}, "list_of_orders": [{"order": "parallel spins", "energy_meV_per_magnetic_atom": 0}, {"order": "spins opposed in 1/3 of the Sn–Sn pairs at 5.27 Å (0.2 μB on Sn)", "energy_meV_per_magnetic_atom": 9.8}, {"order": "no moments", "energy_meV_per_magnetic_atom": 10.3}]}, "structure": {"cell": {"a": 7.315, "c": 6.303}, "sites": [["Sr", "6h", 0.8446, 0.6892, 0.25], ["Sn", "2c", "1/3", "2/3", 0.25], ["N", "2a", 0, 0, 0]], "relaxed_in": "r²SCAN+rVV10", "starting_structure": "a calculated one from the Alexandria database"}, "ground_state": {"method": "r²SCAN+rVV10", "program": "dft", "energy_above_hull_meV_per_atom": 25}, "notes_on_the_results": {"notes": ["By their coarse meshes of k-points, the list's energies can be several meV off.", "The polarisation is averaged over about 0.1 eV, and is negative since it favours the minority spin.", "The crystal's relaxation began in space group C2/c with 10 atoms in the primitive cell, and ended within 0.03 Å of the higher symmetry of space group P6_3/mmc.", "Another structure of this formula, one from OQMD in space group Pm-3m, lies 14 meV per atom below the crystal.", "DFT often gives a metal weak moments that the real one lacks, so this one's may not be real.", "This is the lowest state found from seven collinear starts. The list's distances and energies, per Sn, are from rougher runs with fewer k-points, on the structure relaxed from parallel spins. With the two compared states relaxed and with the full k-points, the best other state lies 7.3 meV per Sn higher.", "Its states at the Fermi level have no value with spin–orbit coupling, since the ground state and the further runs with it and without it don't all have the same net moment, which may or may not be the coupling's doing.", "The moments vanish in a run with spin–orbit coupling, so the magnetic order that is given may exist only without it."]}}